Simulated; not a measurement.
{"formula": "Ba2SeO5", "space_group": "I4mm", "property": "Seebeck coefficient against doping and temperature", "of": {"carriers": "holes"}, "method": {"name": "Boltzmann equation at a constant relaxation time, on r²SCAN's bands with spin–orbit coupling", "program": "The DFT code and BoltzTraP2 26.3.1", "known_error": "In our only tests with gaps over 1 eV in r²SCAN, on three oxides and TiCoSb, whose gaps reach 2.2 eV, it fell short of all 14 measured coefficients, typically by a third."}, "notes": ["BoltzTraP2 interpolated the bands from 62 k-points that symmetry leaves distinct, and misses further points near the edges by about 1 meV.", "Each mass is that of one parabolic band with as many holes and the same conductivity or Seebeck coefficient.", "The values without an axis are for grains of all orientations side by side.", "While one sign of carrier conducts, the coefficient depends on how the relaxation time changes with energy, and not on its length. The second set of values has scattering in proportion to the density of states, which in doped crystals missed measurements by more, nearly always falling short, and sometimes had the wrong sign.", "Doping only moves the Fermi level in the static crystal's bands, which is crude at 10²¹ per cm³. Phonon drag and polarons are left out, and whether the crystal can be so doped or so heated isn't calculated.", "The remaining notes are on the crystal's structure and ground state.", "The gap in r²SCAN is typically 20 to 30% too narrow, by our tests."], "caution": "Some of these results are doubtful; see the notes after them.", "structure": {"cell": {"a": 5.99, "c": 7.648}, "sites": [["Ba", "4b", 0, 0.5, 0], ["Se", "2a", 0, 0, 0.2294], ["O", "2a", 0, 0, 0.0107], ["O", "8c", 0.2044, 0.2044, 0.2781]], "relaxed_in": "r²SCAN", "starting_structure": "a calculated one from the Alexandria database"}, "values": {"net_doping_per_cm3": [1e+18, 1e+19, 1e+20, 1e+21], "seebeck_coefficient_microvolt_per_K": {"300 K": [721, 523, 328, 153], "600 K": [799, 601, 403, 207], "900 K": [819, 621, 422, 222]}, "seebeck_coefficient_with_scattering_by_density_of_states_microvolt_per_K": {"300 K": [642, 444, 250, 82], "600 K": [750, 551, 354, 168], "900 K": [795, 596, 398, 204]}, "seebeck_coefficient_by_axis_microvolt_per_K": {"a": {"300 K": [725, 527, 332, 157], "600 K": [802, 604, 406, 209], "900 K": [820, 622, 424, 223]}, "c": {"300 K": [678, 480, 282, 94], "600 K": [750, 551, 353, 157], "900 K": [787, 590, 392, 194]}}, "conductivity_over_relaxation_time_1e18_per_ohm_m_s": {"300 K": [0.0047, 0.047, 0.46, 3.9], "600 K": [0.0031, 0.031, 0.3, 2.8], "900 K": [0.0023, 0.023, 0.23, 2.1]}, "conductivity_over_relaxation_time_by_axis_1e18_per_ohm_m_s": {"a": {"300 K": [0.0064, 0.064, 0.63, 5.5], "600 K": [0.0044, 0.044, 0.43, 4.0], "900 K": [0.0033, 0.033, 0.33, 3.1]}, "c": {"300 K": [0.0011, 0.011, 0.11, 0.75], "600 K": [0.0005, 0.005, 0.049, 0.39], "900 K": [0.00031, 0.0031, 0.03, 0.26]}}, "fermi_level_below_the_valence_band_top_eV": {"300 K": [-0.15, -0.09, -0.03, 0.04], "600 K": [-0.37, -0.25, -0.13, -0.01], "900 K": [-0.61, -0.43, -0.25, -0.07]}, "conductivity_mass_in_electron_masses": {"300 K": [6.0, 6.0, 6.2, 7.2], "600 K": [9.2, 9.2, 9.3, 10], "900 K": [12, 12, 12, 13]}, "seebeck_mass_in_electron_masses": {"300 K": [5.8, 5.9, 5.9, 6.3], "600 K": [5.3, 5.3, 5.3, 5.1], "900 K": [4.1, 4.1, 4.1, 3.9]}, "highest_power_factor_over_relaxation_time_1e10_W_per_m_K2_s": {"300 K": 9.2, "600 K": 12, "900 K": 10}, "doping_at_that_power_factor_per_cm3": {"300 K": 1e+21, "600 K": 1e+21, "900 K": 1e+21}, "seebeck_coefficient_at_that_power_factor_microvolt_per_K": {"300 K": 153, "600 K": 207, "900 K": 222}, "gap_of_these_bands_eV": 2.6}, "ground_state": {"method": "r²SCAN", "program": "dft", "energy_above_hull_meV_per_atom": 28, "magnetic_order": "none"}, "notes_on_the_results": {"notes": ["The holes are so heavy that they may hop rather than move in bands, which the calculation assumes.", "The bands have a gap of 2.60 eV, against a gap of 2.60 eV without spin–orbit coupling.", "Within 0.3 eV of their top, the valence bands have maxima at Γ (one valley).", "The highest power factor is sought among the dopings of 10¹⁷ to 10²¹ per cm³ that give the coefficient the carriers' own sign, and leave the Fermi level within 0.5 eV of the gap. At 300, 600 and 900 K it is still rising at one of those limits."]}, "run_times": {"this_property": ["r²SCAN+SOC single point with band energies, 2 runs (8 atoms, 75 k-points): 6 s (bands at 40 k-points) and 11 s (bands at 43 k-points) on 16 vCPUs (Intel Xeon).", "r²SCAN+SOC single point with band energies (8 atoms, 75 k-points, bands at 3 k-points): 12 s on 4 vCPUs (Intel Xeon).", "BoltzTraP2, band interpolation and Boltzmann transport (8 atoms, 14 bands, 62 irreducible k-points): 8 s on 4 vCPUs (Intel Xeon).", "BoltzTraP2, band interpolation and search for valleys (8 atoms, 14 bands, 62 irreducible k-points): 3 s on 4 vCPUs (Intel Xeon).", "Together these used 6.1 vCPU-minutes."]}}